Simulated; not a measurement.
{"material": "amorphous SiO₂/largely crystalline HfO₂ with an oxide layer of 75% Ce and 25% Ga", "family": "dipole layers between amorphous silica and largely crystalline hafnia", "design": {"dopant": "Ce", "codopant": "Ga", "share": 25}, "added_cations_1e14_per_cm2": {"Ce": 5.44, "Ga": 1.81}, "method": "Learned potentials made this structure. NEP89 quenched the two films, and PET-MAD relaxed them, and then, with every mass set to 25 u, melted the middle of the stack at 5000 K, held it at 3200 K for 4.5 ps, cooled it to 1400 K in 9 ps and then to 100 K, and relaxed it. r²SCAN at 500 eV (PAW, Γ point, dipole correction) then relaxed it for up to 12 steps, towards 0.12 eV/Å. Atoms tagged 0 stayed where the potentials put them, and those tagged 2 moved as one body. The undoped stacks' and crystalline oxides' values were calculated beforehand in the DFT code, with the same PAW files. A threshold shift is the vacuum step of a blank, which is the same stack with a layer of HfO₂, less this stack's.", "check_against_measurements": "This method missed its check: for six elements, differences between mean shifts were 0.32 V off, where 0.25 was allowed and predicting no change gives 0.44. That supports a large change's direction, and not its size. The other quantities are unchecked. No measured shift was compared for Ce. No measured shift was compared for Ga.", "limits": "There is no silicon channel, gate metal or fixed charge, and the layer was put at the interface by hand. The potentials have no explicit long-range electrostatics. PET-MAD's energies favour large dipoles more than r²SCAN's do, so it probably exaggerates differences between layers. The slab's free faces can set its gap. The melt's height is fixed by an assumed volume for each oxide, which the added thickness mostly repeats.", "note": "This is one small glass. Its step scatters from glass to glass by 0.6 to 1.2 V, depending on the layer, so only the mean of many is a prediction. A state's shares are as the DFT code divides it among the atoms, and another division would give other shares.", "zero_of_the_shifts": "The blank only adds HfO₂ to HfO₂, which should shift nothing, yet its vacuum step lies 0.26 ± 0.05 V from that of the stack with no layer, for an unknown cause. So the zero of these shifts is unsure by about that much, and those from the blank were mostly more negative than the measured ones.", "threshold_shift_of_all_cells_V": {"mean": -0.463, "standard_error": 0.065, "cells": 123, "mean_from_the_stack_with_no_layer": -0.201}, "r2SCAN": {"vacuum_step_hafnia_less_silica_eV": -1.53, "slab_gap_eV": 1.554, "highest_filled_state_shares": {"O": 0.95, "Si": 0.0, "Hf": 0.05, "Ce": 0.01, "Ga": 0.0}, "lowest_empty_state_shares": {"O": 0.04, "Si": 0.0, "Hf": 0.0, "Ce": 0.96, "Ga": 0.0}, "threshold_shift_V": 0.235, "largest_force_left_eV_per_angstrom": 0.046, "dopants": {"Ce": {"effective_coordination_number": 5.27, "oxygen_bond_angstrom": 2.255, "share_of_its_oxygens_on_Si": 0.33, "share_of_its_oxygens_on_Hf": 0.77}, "Ga": {"effective_coordination_number": 4.38, "oxygen_bond_angstrom": 1.87, "share_of_its_oxygens_on_Si": 0.67, "share_of_its_oxygens_on_Hf": 0.44}}, "Si_O_Si_bridges": 40, "oxygens_on_one_Si": 16, "O_O_bonds": 0}, "structure_from_the_learned_potentials": {"cell_angstrom": [10.5, 10.5, 29.0], "elements": "O O Si O O O O Si O O O Si O O O Si O Si Si O O O O O O O Si O Si Si O O O Si O O Si O Si O Si O O O O Si O O Si O Si O O O O Si O O Si O O Si Si O O Si Si O Si Si O O O O Hf O O O O O O O O O Hf Hf O Hf Hf O O Hf O Hf O O O Hf O Hf Hf O O O O O O Hf Hf O O O Hf Hf O O Hf O Hf O O Hf O O O Hf O O O O Hf Hf O Hf O O O Hf O O O O Hf Hf O Ce O Ce Ce O Ga O O Ce Ce O O O O Ga O O O Ce O O O", "tags": "10001001100001100100101100100110101011111001100111110011100001001111001122121112221222121112211211212121222122111212121122221221111222112111212111111111111111111111111", "positions_angstrom": [[6.324, 9.295, 9.716], [10.329, 9.98, 5.342], [3.38, 1.358, 6.046], [6.757, 5.049, 8.239], [2.173, 8.369, 12.078], [6.169, 8.656, 5.542], [4.841, 9.188, 7.724], [3.991, 4.616, 13.686], [4.541, 7.583, 11.843], [3.032, 5.545, 5.117], [8.821, 7.913, 5.418], [7.364, 7.682, 6.086], [7.902, 3.769, 6.27], [0.009, 7.018, 10.631], [3.672, 1.398, 12.546], [0.332, 0.782, 6.161], [10.494, 8.426, 7.451], [3.972, 2.154, 9.089], [10.331, 9.633, 8.54], [9.469, 2.91, 8.266], [8.877, 3.918, 10.702], [4.723, 3.605, 8.866], [4.105, 3.338, 14.663], [4.894, 0.904, 9.562], [10.488, 4.592, 6.562], [1.016, 7.548, 5.152], [8.701, 2.651, 9.67], [3.54, 8.05, 5.78], [9.413, 3.357, 6.706], [1.215, 4.503, 13.106], [10.328, 4.693, 13.83], [0.295, 0.471, 7.764], [8.925, 1.374, 10.692], [10.304, 8.426, 5.82], [9.827, 6.436, 15.918], [1.853, 0.997, 5.725], [3.247, 7.942, 10.926], [6.346, 4.659, 10.796], [3.078, 2.696, 11.84], [7.732, 5.132, 12.863], [0.413, 9.478, 14.3], [9.912, 2.078, 5.838], [6.963, 6.157, 5.782], [7.115, 2.656, 9.282], [0.89, 4.93, 9.072], [3.625, 4.202, 5.883], [1.872, 6.428, 7.283], [10.184, 9.361, 12.853], [7.602, 8.435, 9.204], [3.649, 9.155, 9.969], [6.203, 4.005, 9.313], [0.74, 9.605, 9.859], [3.558, 1.579, 7.652], [3.666, 2.724, 5.194], [7.201, 2.569, 12.27], [4.905, 9.814, 9.219], [3.978, 4.034, 12.135], [4.324, 0.111, 5.578], [2.386, 6.914, 5.799], [5.187, 4.408, 6.251], [7.48, 7.823, 7.685], [1.157, 5.948, 10.321], [4.714, 9.126, 6.123], [2.556, 3.998, 7.107], [2.622, 6.682, 10.123], [8.114, 1.143, 12.119], [7.593, 4.069, 11.693], [1.752, 2.925, 12.892], [6.7, 4.818, 6.628], [1.29, 4.928, 7.519], [1.26, 4.962, 11.578], [8.791, 9.531, 9.056], [6.5, 5.65, 23.818], [1.25, 8.404, 22.058], [5.075, 9.963, 15.905], [1.241, 5.676, 21.866], [4.815, 4.609, 18.091], [9.503, 6.3, 18.482], [3.971, 1.146, 16.169], [4.754, 8.406, 22.046], [4.752, 0.431, 21.861], [6.5, 0.4, 23.814], [1.812, 1.794, 18.427], [2.997, 5.652, 23.812], [10.002, 9.524, 22.355], [8.248, 1.687, 23.451], [4.482, 2.146, 18.994], [8.249, 6.936, 23.448], [2.958, 1.438, 14.436], [6.458, 4.283, 20.268], [2.918, 4.692, 20.115], [4.75, 1.689, 23.445], [4.748, 3.155, 22.056], [5.007, 0.325, 19.668], [1.244, 9.775, 17.892], [10.0, 8.089, 23.883], [4.942, 5.902, 13.874], [3.024, 8.583, 18.192], [6.498, 8.091, 23.87], [6.294, 3.141, 18.507], [4.749, 6.941, 23.44], [1.17, 0.389, 14.588], [6.497, 2.841, 23.879], [8.489, 9.227, 17.98], [1.246, 3.152, 22.055], [9.997, 5.647, 23.818], [8.256, 8.401, 22.058], [7.863, 9.627, 14.154], [9.995, 4.271, 22.348], [9.996, 2.839, 23.876], [6.617, 6.748, 19.514], [10.015, 4.596, 20.304], [8.317, 10.411, 19.539], [2.996, 4.272, 22.348], [4.795, 9.811, 17.973], [3.003, 8.091, 23.869], [4.858, 5.799, 19.731], [10.003, 0.398, 23.827], [9.543, 4.687, 16.978], [3.852, 7.404, 19.452], [2.997, 2.84, 23.875], [3.003, 9.523, 22.344], [8.255, 0.425, 21.87], [4.751, 5.676, 21.863], [10.081, 9.575, 20.273], [1.248, 1.687, 23.447], [3.004, 0.399, 23.812], [3.773, 8.201, 16.32], [3.734, 9.946, 14.335], [6.528, 9.631, 20.284], [1.16, 5.475, 19.513], [6.5, 4.272, 22.35], [8.246, 3.148, 22.055], [1.246, 6.938, 23.447], [8.069, 4.698, 15.453], [6.197, 2.79, 16.57], [8.247, 5.675, 21.866], [1.084, 0.371, 19.686], [6.888, 1.333, 19.14], [3.0, 9.983, 20.008], [1.245, 0.429, 21.866], [1.449, 7.226, 18.478], [6.506, 9.524, 22.344], [8.129, 5.563, 19.776], [6.862, 0.386, 15.428], [3.169, 3.093, 17.421], [9.641, 9.572, 15.38], [6.603, 7.146, 12.309], [0.256, 1.235, 16.695], [1.33, 8.231, 14.76], [0.436, 8.639, 11.349], [7.374, 10.201, 12.247], [2.86, 2.473, 10.241], [10.11, 8.08, 17.322], [3.404, 7.815, 14.161], [7.675, 7.37, 10.434], [9.845, 1.164, 18.836], [6.049, 8.671, 14.416], [0.959, 4.444, 17.798], [8.961, 5.882, 14.272], [8.286, 7.535, 13.683], [8.753, 1.174, 13.632], [8.052, 4.196, 18.255], [7.42, 2.674, 15.005], [9.331, 2.686, 16.324], [1.749, 2.542, 15.841], [2.454, 5.293, 13.893]]}, "structure_after_r2SCAN": {"cell_angstrom": [10.5, 10.5, 29.0], "elements": "O O Si O O O O Si O O O Si O O O Si O Si Si O O O O O O O Si O Si Si O O O Si O O Si O Si O Si O O O O Si O O Si O Si O O O O Si O O Si O O Si Si O O Si Si O Si Si O O O O Hf O O O O O O O O O Hf Hf O Hf Hf O O Hf O Hf O O O Hf O Hf Hf O O O O O O Hf Hf O O O Hf Hf O O Hf O Hf O O Hf O O O Hf O O O O Hf Hf O Hf O O O Hf O O O O Hf Hf O Ce O Ce Ce O Ga O O Ce Ce O O O O Ga O O O Ce O O O", "tags": "10001001100001100100101100100110101011111001100111110011100001001111001122121112221222121112211211212121222122111212121122221221111222112111212111111111111111111111111", "positions_angstrom": [[6.346, 9.213, 9.745], [10.329, 9.98, 5.342], [3.38, 1.358, 6.046], [6.757, 5.049, 8.239], [2.325, 8.269, 12.075], [6.169, 8.656, 5.542], [4.841, 9.188, 7.724], [4.257, 4.439, 13.631], [4.688, 7.446, 11.781], [3.032, 5.545, 5.117], [8.821, 7.913, 5.418], [7.364, 7.682, 6.086], [7.902, 3.769, 6.27], [0.139, 6.874, 10.768], [4.002, 1.259, 12.446], [0.332, 0.782, 6.161], [10.494, 8.426, 7.451], [4.034, 2.117, 9.066], [10.331, 9.633, 8.54], [9.469, 2.91, 8.266], [8.964, 3.876, 10.69], [4.723, 3.605, 8.866], [4.474, 3.176, 14.604], [4.997, 0.883, 9.5], [10.488, 4.592, 6.562], [1.016, 7.548, 5.152], [8.741, 2.635, 9.648], [3.54, 8.05, 5.78], [9.413, 3.357, 6.706], [1.476, 4.303, 13.062], [10.573, 4.44, 13.779], [0.295, 0.471, 7.764], [9.063, 1.332, 10.58], [10.304, 8.426, 5.82], [10.301, 6.209, 15.78], [1.853, 0.997, 5.725], [3.388, 7.859, 10.901], [6.445, 4.615, 10.823], [3.299, 2.536, 11.803], [7.891, 4.994, 12.893], [0.768, 9.348, 14.29], [9.912, 2.078, 5.838], [6.963, 6.157, 5.782], [7.141, 2.651, 9.305], [0.93, 4.89, 9.079], [3.625, 4.202, 5.883], [1.872, 6.428, 7.283], [10.428, 9.251, 12.897], [7.642, 8.416, 9.197], [3.711, 9.134, 9.997], [6.22, 3.997, 9.32], [0.743, 9.535, 9.855], [3.558, 1.579, 7.652], [3.666, 2.724, 5.194], [7.385, 2.448, 12.26], [4.957, 9.785, 9.218], [4.197, 3.878, 12.082], [4.324, 0.111, 5.578], [2.386, 6.914, 5.799], [5.187, 4.408, 6.251], [7.48, 7.823, 7.685], [1.289, 5.845, 10.344], [4.714, 9.126, 6.123], [2.556, 3.998, 7.107], [2.72, 6.628, 10.082], [8.339, 1.052, 12.02], [7.693, 3.98, 11.69], [2.013, 2.738, 12.871], [6.7, 4.818, 6.628], [1.29, 4.928, 7.519], [1.512, 4.812, 11.553], [8.788, 9.55, 9.035], [7.111, 5.192, 23.662], [1.861, 7.946, 21.901], [5.531, 9.691, 15.731], [1.853, 5.218, 21.71], [5.434, 4.24, 17.961], [10.096, 5.953, 18.353], [4.497, 0.891, 16.043], [5.365, 7.948, 21.89], [5.364, -0.028, 21.705], [7.111, -0.058, 23.657], [2.371, 1.477, 18.388], [3.609, 5.193, 23.656], [10.614, 9.066, 22.199], [8.859, 1.228, 23.294], [5.097, 1.762, 18.868], [8.86, 6.477, 23.292], [3.408, 1.212, 14.363], [7.068, 3.863, 20.121], [3.49, 4.278, 19.889], [5.361, 1.23, 23.288], [5.36, 2.696, 21.899], [5.61, -0.069, 19.518], [1.83, 9.454, 17.742], [10.611, 7.63, 23.726], [5.171, 5.761, 13.789], [3.591, 8.228, 18.056], [7.109, 7.633, 23.713], [6.91, 2.741, 18.384], [5.361, 6.482, 23.283], [1.61, 0.207, 14.494], [7.109, 2.383, 23.723], [9.03, 8.831, 17.892], [1.857, 2.693, 21.898], [10.608, 5.188, 23.662], [8.867, 7.942, 21.901], [8.339, 9.448, 13.992], [10.606, 3.812, 22.192], [10.608, 2.381, 23.719], [7.223, 6.342, 19.404], [10.621, 4.173, 20.145], [8.897, 10.006, 19.452], [3.607, 3.814, 22.192], [5.342, 9.478, 17.796], [3.614, 7.632, 23.713], [5.472, 5.419, 19.594], [10.614, -0.06, 23.671], [10.088, 4.432, 16.804], [4.458, 6.998, 19.237], [3.608, 2.382, 23.719], [3.614, 9.065, 22.188], [8.866, -0.033, 21.714], [5.362, 5.217, 21.706], [10.692, 9.156, 20.109], [1.859, 1.229, 23.291], [3.615, -0.059, 23.655], [4.244, 7.911, 16.139], [4.142, 9.716, 14.204], [7.112, 9.208, 20.126], [1.73, 5.106, 19.362], [7.111, 3.814, 22.193], [8.857, 2.689, 21.899], [1.858, 6.479, 23.29], [8.448, 4.535, 15.445], [6.688, 2.439, 16.452], [8.858, 5.217, 21.71], [1.688, -0.017, 19.56], [7.49, 0.932, 19.017], [3.592, 9.56, 19.854], [1.856, -0.03, 21.71], [2.022, 6.879, 18.32], [7.117, 9.065, 22.188], [8.74, 5.158, 19.63], [7.305, 0.106, 15.283], [3.763, 2.807, 17.376], [10.035, 9.507, 15.384], [6.808, 7.048, 12.315], [0.777, 1.024, 16.675], [1.618, 8.068, 14.783], [0.587, 8.535, 11.331], [7.684, 10.078, 12.156], [2.932, 2.355, 10.237], [10.689, 7.794, 17.198], [3.651, 7.604, 14.047], [7.802, 7.334, 10.409], [10.407, 0.785, 18.732], [6.456, 8.441, 14.149], [1.503, 4.107, 17.632], [9.259, 5.708, 14.2], [8.683, 7.367, 13.607], [9.114, 1.083, 13.463], [8.652, 3.817, 18.101], [7.907, 2.505, 14.884], [9.852, 2.456, 16.112], [2.269, 2.27, 15.811], [2.708, 5.087, 13.875]]}, "run_times": ["melt and quench of 2 cells with the learned potential PET-MAD, 64 runs (167 atoms): 2,063 to 5,001 s each on 4 vCPUs (AMD EPYC, Intel Xeon).", "r²SCAN relaxation, 128 runs (167 atoms): 434 to 13,799 s each on 16 vCPUs (AMD EPYC, Intel Xeon).", "HSE06 single point, 4 runs (167 atoms): 563 to 1,136 s each on 16 vCPUs (AMD EPYC, Intel Xeon)."]}